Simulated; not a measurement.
{"formula": "NdCoAl4", "space_group": "Pmma", "property": "optical response and colour of a metal", "method": {"name": "r²SCAN", "program": "our DFT code", "known_error": "In our tests on 21 metals, its reflectance near 633 nm missed the measured one by 4 percentage points in the median, but by 19 to 28 in copper, TiN and AuAl₂, and in an earlier test by 38 in VN."}, "notes": ["The spectrum is that of independent particles, without local fields or spin–orbit coupling. The free electrons' damping isn't calculated, but taken as 0.1 eV. The transitions between bands are smeared by 0.1 eV, and their lifetimes, which would smooth peaks and dips, are left out.", "A reflectance is a flat surface's at normal incidence, and the colour is that of its mirror reflection in daylight. They and ε are means over polarisations. The film is free-standing and has that mean ε, and the sunlight is AM1.5G. The sphere is far smaller than the wavelength, and a value for a range is a mean over photon energy. The dip is the lowest clear local minimum from 390 to 750 nm, and its place is only rough.", "The 4f electrons of Nd are held in the core, so every transition from or to them is missing.", "The lowest plasmon is taken as the first energy at which ε₁ rises through zero with an ε₂ under 2, or under 5 if that zero is sharp. The strongest peak of energy loss can lie far higher. Over 8 eV ε₁ often grazes zero, so the plasmon can be many eV wide, and another zero could have counted. Its energy hasn't been tested against measurement.", "The remaining notes are on the crystal's structure and ground state.", "Nd is calculated as trivalent, with its 4f electrons held in the core, so their moment and levels are left out. Its PAW file is pslibrary's, regenerated with an added f projector that was set by agreement with VASP."], "caution": "The crystal's structure or ground state is in some doubt; see the notes after the results.", "structure": {"cell": {"a": 7.644, "b": 4.011, "c": 6.858}, "sites": [["Nd", "2e", 0.25, 0, 0.3849], ["Co", "2e", 0.25, 0, 0.8174], ["Al", "2a", 0, 0, 0], ["Al", "2f", 0.25, 0.5, 0.0413], ["Al", "4j", 0.0712, 0.5, 0.7025]], "relaxed_in": "r²SCAN", "starting_structure": "a calculated one from the Materials Project"}, "values": {"unscreened_plasma_energy_of_free_electrons_eV": 2.02, "least_unscreened_plasma_energy_over_polarisations_eV": 1.87, "polarisation_of_plasmon_and_onset": "along a", "lowest_plasmon_eV": 14.97, "interband_onset_eV": null, "reflectance_percent": {"450 nm": 51, "550 nm": 52, "633 nm": 55, "650 nm": 56}, "permittivity_at_633_nm": {"ε1": 1.8, "ε2": 24}, "dip_in_reflectance": {"wavelength_nm": 460, "reflectance_percent": 51}, "interband_ε2": {"0.5 eV": 21, "0.75 eV": 21, "1 eV": 29, "1.25 eV": 45, "1.5 eV": 41, "2 eV": 23, "3 eV": 19, "5 eV": 9.1}, "colour_CIELAB": {"L*": 78, "a*": 2, "b*": 1, "C*": 2}, "sunlight_absorbed_by_an_opaque_piece_percent": 43, "daylight_through_a_10_nm_film_percent": 20, "width_of_hyperbolic_range_eV": 0.0, "absorption_of_a_small_sphere_in_water_um2_per_um3": {"400 to 700 nm": 11, "700 to 1350 nm": 3.0}, "mean_interband_ε2_from_800_to_2500_nm": 32}, "ground_state": {"method": "r²SCAN", "program": "our DFT code", "energy_above_hull_meV_per_atom": 0, "magnetic_order_without_4f_moments": "none"}, "notes_on_the_results": {"notes": ["The free electrons' plasma energy is 2.02 eV (2.1 along a, 1.9 along b and 2.1 along c). The plasmon is given for light polarised along a, where the crystal conducts best. That polarisation's ε₁ first rises through zero at 0.30 eV, but with an ε₂ of 49 that is too damped to count as a plasmon. The lowest zero that is sharp, or has little loss, is the plasmon at 14.97 eV.", "Up to 8 eV, the mean ε₂ of the transitions between bands has a local peak of 49 at 1.4 eV. For light polarised along a, the ε₂ of the transitions between bands is already over 1 at 0.3 eV, the lowest energy that is looked at, so no onset is given. A clear window, in which it stays under 1 just above the plasmon, is looked for only where the plasmon lies under 5 eV.", "At 633 nm, depending on the polarisation, it reflects 56% along a, 52% along b and 58% along c, a contrast of 6 points.", "The absorption of a small sphere of it in water has no strong, clear peak between 0.5 and 5 eV, but rises to 54 μm² per μm³ by 5 eV. The sphere's plasmon needs ε₁ near −3.5 and a small ε₂.", "From 2.67 eV to 3.47 eV, ε₁ is negative for one polarisation and positive for another, and that is the widest of several such stretches. But to count as hyperbolic it has to be larger in size than ε₂ in both, and no such range is 0.05 eV wide. Within that stretch it comes nearest at 3.35 eV, where ε is −1.4 + 18i along a, 2.9 + 22i along b and −2.3 + 19i along c.", "The remaining notes are on the crystal's structure and ground state.", "Learned potentials relaxed some other structures of this formula and put them higher, and DFT didn't calculate them, so one may still be lower."]}, "run_times": {"this_property": ["Our DFT code, r²SCAN single point with independent-particle optics (12 atoms, 320 k-points, 83 empty bands): 21 min on 4 vCPUs (AMD EPYC)."]}}